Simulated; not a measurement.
{"series": "Responses to fields and strains: GaN with 8 X on cation sites, in a cell of 48 formula units, as a film at -2% strain", "what_changes": "the element X", "about": "These values are gathered from the members' own records, and the series may have further members that aren't given here. A pair of members is compared in the methods that have both. The methods disagree on it if two put it in opposite orders, each by more than any stated margin, and it's otherwise too close to tell if one is within that margin. Signs are counted likewise. A percentage is null where the mean size is within the margin. Agreement between methods doesn't show that they're right.", "quantities": [{"quantity": "the wurtzite phase's static permittivity along c", "methods_and_checks": ["DFT, for one domain at 0 K, from structures that the learned potential PET-MAD proposed. Each functional has its own relaxations. Against measurements, the static permittivity of stress-free cells in r²SCAN+rVV10 had errors of +0 to +1% (2 values) in GaN."], "members": [{"member": "Sc", "r²SCAN+rVV10": 11.12, "r²SCAN": 11.22, "PBEsol": 11.74, "LDA": 11.33}, {"member": "B", "r²SCAN+rVV10": 11.41, "r²SCAN": 11.47, "PBEsol": 12.0, "LDA": 11.68}, {"member": "Y", "r²SCAN+rVV10": 11.92, "r²SCAN": 12.03, "PBEsol": 12.57, "LDA": 12.13}, {"member": "Gd", "r²SCAN+rVV10": 12.09, "r²SCAN": 12.2, "PBEsol": 12.74, "LDA": 12.31}, {"member": "La", "r²SCAN+rVV10": 14.15, "r²SCAN": 14.32, "PBEsol": 15.02, "LDA": 14.55}, {"member": "Lu", "r²SCAN+rVV10": 11.11, "r²SCAN": 11.21, "PBEsol": 11.73, "LDA": 11.3}, {"member": "In", "r²SCAN+rVV10": 10.92, "r²SCAN": 11.03, "PBEsol": 11.64, "LDA": 11.11}], "agreement": {"margin": 0.05, "all methods": {"on_each_member's_sign": {"agree": 7, "disagree": 0}, "on_each_pair's_order": {"agree": 20, "disagree": 0, "too_close_to_tell": 1}}, "r²SCAN against r²SCAN+rVV10": {"on_each_member's_sign": {"agree": 7, "disagree": 0}, "on_each_pair's_order": {"agree": 20, "disagree": 0, "too_close_to_tell": 1}, "mean_difference": 0.109, "mean_absolute_difference_as_percent_of_the_mean_size": 0.9, "mean_absolute_difference_in_changes_between_members_as_percent_of_their_mean_size": 2.9}, "PBEsol against r²SCAN+rVV10": {"on_each_member's_sign": {"agree": 7, "disagree": 0}, "on_each_pair's_order": {"agree": 20, "disagree": 0, "too_close_to_tell": 1}, "mean_difference": 0.674, "mean_absolute_difference_as_percent_of_the_mean_size": 5.7, "mean_absolute_difference_in_changes_between_members_as_percent_of_their_mean_size": 8.6}, "LDA against r²SCAN+rVV10": {"on_each_member's_sign": {"agree": 7, "disagree": 0}, "on_each_pair's_order": {"agree": 20, "disagree": 0, "too_close_to_tell": 1}, "mean_difference": 0.241, "mean_absolute_difference_as_percent_of_the_mean_size": 2.0, "mean_absolute_difference_in_changes_between_members_as_percent_of_their_mean_size": 6.4}}}, {"quantity": "the wurtzite phase's e33, in C/m²", "methods_and_checks": ["DFT, for one domain at 0 K, from structures that the learned potential PET-MAD proposed. Each functional has its own relaxations. This quantity wasn't checked against measurements in GaN."], "members": [{"member": "Sc", "r²SCAN+rVV10": 0.77, "r²SCAN": 0.71, "PBEsol": 0.72, "LDA": 0.79}, {"member": "B", "r²SCAN+rVV10": -0.13, "r²SCAN": -0.17, "PBEsol": -0.16, "LDA": -0.21}, {"member": "Y", "r²SCAN+rVV10": 0.9, "r²SCAN": 0.84, "PBEsol": 0.87, "LDA": 0.94}, {"member": "Gd", "r²SCAN+rVV10": 0.76, "r²SCAN": 0.7, "PBEsol": 0.74, "LDA": 0.8}, {"member": "La", "r²SCAN+rVV10": 0.64, "r²SCAN": 0.56, "PBEsol": 0.66, "LDA": 0.75}, {"member": "Lu", "r²SCAN+rVV10": 0.81, "r²SCAN": 0.74, "PBEsol": 0.75, "LDA": 0.81}, {"member": "In", "r²SCAN+rVV10": 0.66, "r²SCAN": 0.6, "PBEsol": 0.61, "LDA": 0.68}], "agreement": {"margin": 0.015, "all methods": {"on_each_member's_sign": {"agree": 7, "disagree": 0}, "on_each_pair's_order": {"agree": 18, "disagree": 1, "too_close_to_tell": 2}}, "r²SCAN against r²SCAN+rVV10": {"on_each_member's_sign": {"agree": 7, "disagree": 0}, "on_each_pair's_order": {"agree": 20, "disagree": 0, "too_close_to_tell": 1}, "mean_difference": -0.0614, "mean_absolute_difference_as_percent_of_the_mean_size": 9.2, "mean_absolute_difference_in_changes_between_members_as_percent_of_their_mean_size": 4.0}, "PBEsol against r²SCAN+rVV10": {"on_each_member's_sign": {"agree": 7, "disagree": 0}, "on_each_pair's_order": {"agree": 18, "disagree": 1, "too_close_to_tell": 2}, "mean_difference": -0.0314, "mean_absolute_difference_as_percent_of_the_mean_size": 5.6, "mean_absolute_difference_in_changes_between_members_as_percent_of_their_mean_size": 9.0}, "LDA against r²SCAN+rVV10": {"on_each_member's_sign": {"agree": 7, "disagree": 0}, "on_each_pair's_order": {"agree": 18, "disagree": 1, "too_close_to_tell": 2}, "mean_difference": 0.0214, "mean_absolute_difference_as_percent_of_the_mean_size": 6.6, "mean_absolute_difference_in_changes_between_members_as_percent_of_their_mean_size": 18.9}}}, {"quantity": "the wurtzite phase's d33 with its plane clamped, in pm/V", "methods_and_checks": ["DFT, for one domain at 0 K, from structures that the learned potential PET-MAD proposed. Each functional has its own relaxations. This quantity wasn't checked against measurements in GaN."], "members": [{"member": "Sc", "r²SCAN+rVV10": 2.16, "r²SCAN": 2.0, "PBEsol": 2.13, "LDA": 2.2}, {"member": "B", "r²SCAN+rVV10": -0.29, "r²SCAN": -0.38, "PBEsol": -0.38, "LDA": -0.48}, {"member": "Y", "r²SCAN+rVV10": 2.81, "r²SCAN": 2.66, "PBEsol": 2.87, "LDA": 2.91}, {"member": "Gd", "r²SCAN+rVV10": 2.38, "r²SCAN": 2.21, "PBEsol": 2.42, "LDA": 2.47}, {"member": "La", "r²SCAN+rVV10": 2.05, "r²SCAN": 1.84, "PBEsol": 2.28, "LDA": 2.4}, {"member": "Lu", "r²SCAN+rVV10": 2.4, "r²SCAN": 2.22, "PBEsol": 2.35, "LDA": 2.39}, {"member": "In", "r²SCAN+rVV10": 1.64, "r²SCAN": 1.5, "PBEsol": 1.59, "LDA": 1.66}], "agreement": {"margin": 0.05, "all methods": {"on_each_member's_sign": {"agree": 7, "disagree": 0}, "on_each_pair's_order": {"agree": 18, "disagree": 1, "too_close_to_tell": 2}}, "r²SCAN against r²SCAN+rVV10": {"on_each_member's_sign": {"agree": 7, "disagree": 0}, "on_each_pair's_order": {"agree": 20, "disagree": 0, "too_close_to_tell": 1}, "mean_difference": -0.157, "mean_absolute_difference_as_percent_of_the_mean_size": 8.0, "mean_absolute_difference_in_changes_between_members_as_percent_of_their_mean_size": 4.1}, "PBEsol against r²SCAN+rVV10": {"on_each_member's_sign": {"agree": 7, "disagree": 0}, "on_each_pair's_order": {"agree": 19, "disagree": 1, "too_close_to_tell": 1}, "mean_difference": 0.0157, "mean_absolute_difference_as_percent_of_the_mean_size": 4.0, "mean_absolute_difference_in_changes_between_members_as_percent_of_their_mean_size": 11.4}, "LDA against r²SCAN+rVV10": {"on_each_member's_sign": {"agree": 7, "disagree": 0}, "on_each_pair's_order": {"agree": 18, "disagree": 1, "too_close_to_tell": 2}, "mean_difference": 0.0571, "mean_absolute_difference_as_percent_of_the_mean_size": 5.8, "mean_absolute_difference_in_changes_between_members_as_percent_of_their_mean_size": 17.1}}}, {"quantity": "the wurtzite phase's thickness coupling kt², in %", "methods_and_checks": ["DFT, for one domain at 0 K, from structures that the learned potential PET-MAD proposed. Each functional has its own relaxations. This quantity wasn't checked against measurements in GaN."], "members": [{"member": "Sc", "r²SCAN+rVV10": 1.7, "r²SCAN": 1.4, "PBEsol": 1.5, "LDA": 1.7}, {"member": "B", "r²SCAN+rVV10": 0.0, "r²SCAN": 0.1, "PBEsol": 0.1, "LDA": 0.1}, {"member": "Y", "r²SCAN+rVV10": 2.4, "r²SCAN": 2.1, "PBEsol": 2.2, "LDA": 2.5}, {"member": "Gd", "r²SCAN+rVV10": 1.7, "r²SCAN": 1.4, "PBEsol": 1.6, "LDA": 1.8}, {"member": "La", "r²SCAN+rVV10": 1.0, "r²SCAN": 0.8, "PBEsol": 1.1, "LDA": 1.4}, {"member": "Lu", "r²SCAN+rVV10": 1.9, "r²SCAN": 1.6, "PBEsol": 1.7, "LDA": 1.9}, {"member": "In", "r²SCAN+rVV10": 1.1, "r²SCAN": 0.9, "PBEsol": 0.9, "LDA": 1.1}], "agreement": {"margin": 0.15, "all methods": {"on_each_member's_sign": {"agree": 6, "disagree": 0, "too_close_to_tell": 1}, "on_each_pair's_order": {"agree": 18, "disagree": 0, "too_close_to_tell": 3}}, "r²SCAN against r²SCAN+rVV10": {"on_each_member's_sign": {"agree": 6, "disagree": 0, "too_close_to_tell": 1}, "on_each_pair's_order": {"agree": 19, "disagree": 0, "too_close_to_tell": 2}, "mean_difference": -0.214, "mean_absolute_difference_as_percent_of_the_mean_size": 17.3, "mean_absolute_difference_in_changes_between_members_as_percent_of_their_mean_size": 15.6}, "PBEsol against r²SCAN+rVV10": {"on_each_member's_sign": {"agree": 6, "disagree": 0, "too_close_to_tell": 1}, "on_each_pair's_order": {"agree": 18, "disagree": 0, "too_close_to_tell": 3}, "mean_difference": -0.1, "mean_absolute_difference_as_percent_of_the_mean_size": 11.2, "mean_absolute_difference_in_changes_between_members_as_percent_of_their_mean_size": 16.7}, "LDA against r²SCAN+rVV10": {"on_each_member's_sign": {"agree": 6, "disagree": 0, "too_close_to_tell": 1}, "on_each_pair's_order": {"agree": 18, "disagree": 0, "too_close_to_tell": 3}, "mean_difference": 0.1, "mean_absolute_difference_as_percent_of_the_mean_size": 7.1, "mean_absolute_difference_in_changes_between_members_as_percent_of_their_mean_size": 15.6}}}, {"quantity": "the wurtzite phase's C33, in GPa", "methods_and_checks": ["DFT, for one domain at 0 K, from structures that the learned potential PET-MAD proposed. Each functional has its own relaxations. Against measurements, the stiffness of stress-free cells in r²SCAN+rVV10 had errors of −2 to +5% (5 values) in GaN."], "members": [{"member": "Sc", "r²SCAN+rVV10": 357.0, "r²SCAN": 354.0, "PBEsol": 339.0, "LDA": 361.0}, {"member": "B", "r²SCAN+rVV10": 445.0, "r²SCAN": 441.0, "PBEsol": 420.0, "LDA": 439.0}, {"member": "Y", "r²SCAN+rVV10": 321.0, "r²SCAN": 318.0, "PBEsol": 304.0, "LDA": 324.0}, {"member": "Gd", "r²SCAN+rVV10": 322.0, "r²SCAN": 318.0, "PBEsol": 304.0, "LDA": 324.0}, {"member": "La", "r²SCAN+rVV10": 311.0, "r²SCAN": 306.0, "PBEsol": 291.0, "LDA": 311.0}, {"member": "Lu", "r²SCAN+rVV10": 337.0, "r²SCAN": 334.0, "PBEsol": 320.0, "LDA": 341.0}, {"member": "In", "r²SCAN+rVV10": 405.0, "r²SCAN": 399.0, "PBEsol": 384.0, "LDA": 412.0}], "agreement": {"margin": 1.5, "all methods": {"on_each_member's_sign": {"agree": 7, "disagree": 0}, "on_each_pair's_order": {"agree": 20, "disagree": 0, "too_close_to_tell": 1}}, "r²SCAN against r²SCAN+rVV10": {"on_each_member's_sign": {"agree": 7, "disagree": 0}, "on_each_pair's_order": {"agree": 20, "disagree": 0, "too_close_to_tell": 1}, "mean_difference": -4.0, "mean_absolute_difference_as_percent_of_the_mean_size": 1.1, "mean_absolute_difference_in_changes_between_members_as_percent_of_their_mean_size": 2.3}, "PBEsol against r²SCAN+rVV10": {"on_each_member's_sign": {"agree": 7, "disagree": 0}, "on_each_pair's_order": {"agree": 20, "disagree": 0, "too_close_to_tell": 1}, "mean_difference": -19.4, "mean_absolute_difference_as_percent_of_the_mean_size": 5.4, "mean_absolute_difference_in_changes_between_members_as_percent_of_their_mean_size": 5.6}, "LDA against r²SCAN+rVV10": {"on_each_member's_sign": {"agree": 7, "disagree": 0}, "on_each_pair's_order": {"agree": 20, "disagree": 0, "too_close_to_tell": 1}, "mean_difference": 2.0, "mean_absolute_difference_as_percent_of_the_mean_size": 1.0, "mean_absolute_difference_in_changes_between_members_as_percent_of_their_mean_size": 8.1}}}]}